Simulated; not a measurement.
{"formula": "MgHg3Te4", "space_group": "P-43m", "property": "large polarons", "method": {"name": "r²SCAN+rVV10, by Fröhlich's model and Feynman's solution of it, from the band masses, the Born charges and the vibrations at Γ, with the response to a field in r²SCAN", "program": "dft", "known_error": "In our tests on six simple semiconductors and halides, the electrons' coupling lay within 20% of the value that follows from measurements in five (listed by Devreese, arXiv:cond-mat/0004497) and was half of it in CuCl (whose measured phonon we took from memory), and holes, edges of d or f bands and compounds of Pb, Bi or Po weren't tested."}, "notes": ["Spin–orbit coupling is left out. Where the edge is made of the p, d or f levels of Hg or Te, it can change a mass severalfold, and the other values change with the mass.", "Masses are in electron masses, at the polar phonons' energy from each band edge, and α is the Fröhlich coupling. The model leaves out short-range forces, which can trap a carrier whatever its α.", "The remaining notes are on the crystal's structure and ground state.", "The ground state's two gaps alone don't show whether spin–orbit coupling has inverted the bands.", "With spin–orbit coupling a gap in r²SCAN+rVV10 is usually too narrow, unless the bands are inverted, so it needn't be nearer the real one than the gap without."], "caution": "Some of these results are doubtful; see the notes after them.", "structure": {"cell": {"a": 6.504}, "sites": [["Mg", "1a", 0, 0, 0], ["Hg", "3c", 0, 0.5, 0.5], ["Te", "4e", 0.2473, 0.2473, 0.2473]], "relaxed_in": "r²SCAN+rVV10", "starting_structure": "a calculated one, made by putting other elements into a structure from the Materials Project or the Crystallography Open Database and relaxing it with the learned potential PET-OMat"}, "values": {"electron_frohlich_coupling": null, "electron_polaron_binding_meV": null, "electron_polaron_mass_m_e": null, "hole_frohlich_coupling": null, "hole_polaron_binding_meV": null, "hole_polaron_mass_m_e": null, "mean_longitudinal_polar_phonon_meV": null}, "ground_state": {"method": "r²SCAN+rVV10", "program": "dft", "energy_above_hull_meV_per_atom": 13, "magnetic_order": "none"}, "notes_on_the_results": {"notes": ["A polar vibration is so soft that the coupling depends on small errors in the forces. The lowest polar one lies at 27 cm⁻¹, and its kinetic energy is 52% Hg and 40% Te. Adding (2.5 meV)² to the square of each vibration's energy changes the coupling by more than our limit of 8%.", "ε∞ is 10.69 and ε₀ is 18.0, and 1/ε∞ − 1/ε₀, as a mean over directions, is 0.0379. The longitudinal polar modes that screen most lie between 4 and 32 meV. One mean stands for them only roughly. Of all this, only ε∞ counts as a value.", "Electrons, at Γ: the conductivity mass is 0.037, and α uses ⟨√m⟩² = 0.037. Summed over the polar modes, α is 0.26, and with a mean phonon of 12 meV the length √(ħ/2mω) is 91.4 Å. The polaron is bound by 3.2 meV, and its mass is 0.039. None of these numbers for the electrons counts as a value, since they rest on that soft vibration.", "Holes, at Γ: the conductivity mass is 0.61, and α uses ⟨√m⟩² = 0.50, over 3 bands. Summed over the polar modes, α is 0.95, and with a mean phonon of 12 meV the length √(ħ/2mω) is 25.0 Å. The polaron is bound by 11.8 meV, and its mass is 0.73. By direction and band, the masses run from about 0.035 to 2.4 or more, so one mass stands for them only roughly. None of these numbers for the holes counts as a value, since they rest on that soft vibration.", "The lowest vibration at Γ, at 10 cm⁻¹, is too near zero to tell whether the crystal would distort.", "With so narrow a calculated gap, ε∞ and a light band's mass can be far off, and the polarons' values with them.", "The remaining notes are on the crystal's structure and ground state.", "In r²SCAN+rVV10, a gap as narrow as this crystal's is often half the real one, or less."]}, "run_times": {"this_property": ["r²SCAN+rVV10 finite-difference Γ-point phonons with their ground state (8 atoms, 128 k-points): 2.8 min on 4 vCPUs (Intel Xeon Platinum 8488C).", "r²SCAN DFPT permittivity and Born charges with their ground state (8 atoms, 128 k-points, 128-point k-mesh for the density and further k-points of its own for the field's response): 3.0 min on 4 vCPUs (Intel Xeon Platinum 8488C).", "r²SCAN+rVV10 single point with band energies (8 atoms, 5×5×5 k-mesh, bands at 49 k-points): 26 s on 4 vCPUs (Intel Xeon 6975P-C).", "Together these used 25 vCPU-minutes."]}}